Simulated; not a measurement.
{"formula": "Bi3ScO6", "space_group": "R-3", "property": "point defect", "of": {"defect": "Mg on Sc's site", "site": ["Sc", "3a", 0, 0, 0]}, "method": {"name": "HSE06 supercell at one k-point, with the atoms held where r²SCAN left them after a search in PBEsol, and corrected for its size", "program": "VASP 6.6.1, with our DFT code for the band gap and the permittivities, and pydefect 0.10.1 for the correction"}, "notes": ["This Mg has no valence electron left to give once the defect's charge is −1, so at +1 the further holes are on the host's atoms. Only the nearest neighbours are listed, so longer bonds may be left out.", "In such a compound of Bi, HSE06's gap may be too wide as well as too narrow, and the levels' depths err with it.", "The remaining notes are on the crystal's structure and ground state.", "With spin–orbit coupling a gap in r²SCAN is usually too narrow, so it needn't be nearer the real one than the gap without."], "caution": "Some of these results are doubtful; see the notes after them.", "values": {"host_band_gap_eV": 3.46, "stable_charges": null, "transition_levels": [{"charges": "+1/-1", "above_valence_band_eV": null, "below_conduction_band_eV": null}]}, "structure": {"cell": {"a": 10.219, "c": 10.647}, "sites": [["Bi", "18f", 0.0488, 0.2577, 0.2023], ["Sc", "3a", 0, 0, 0], ["Sc", "3b", 0, 0, 0.5], ["O", "18f", 0.0213, 0.1723, 0.8767], ["O", "18f", 0.0533, 0.1965, 0.3928]], "relaxed_in": "r²SCAN", "starting_structure": "a calculated one from the Alexandria database"}, "ground_state": {"method": "r²SCAN", "program": "our DFT code", "energy_above_hull_meV_per_atom": 59, "magnetic_order": "none"}, "notes_on_the_results": {"notes": ["Charges from +1 to −1 were calculated, in a supercell of 60 atoms whose images lie 10.2 Å apart. There, at one mean-value k-point, away from Γ, VASP relaxed ten defect structures with PBEsol, and then, with r²SCAN, the best at each charge that the defect held. A relaxation stops, often at its first step in the second functional, once it is predicted to gain under 4 meV more in the first or 8 meV in the second, and that gain is counted. One that runs out of steps may have up to 50 meV left. The size correction (after Kumagai and Oba) uses a static permittivity of 19 to 36 by axis. Of two sites it is on the one that is lowest at a charge of −1, by 0.47 eV in PBEsol. Its other charges were started only there, and on another site its levels may differ.", "VASP then ran HSE06 on two of the defect's structures and on the perfect cell, with the atoms held. Those are the states that were stable in r²SCAN or might become so, and the hybrid hasn't tested any other charge. The valence-band top is the perfect cell's highest level, moved by r²SCAN's step from its k-point to the true top, and the gap of 3.5 eV is HSE06's by our DFT code. These values leave out spin–orbit coupling, which narrows the ground state's gap by 0.24 eV.", "The study in r²SCAN has these doubts. At a charge of +1, but for the move of the valence-band top to HSE06's, holes are bound hardly more deeply than in the perfect crystal, if at all, and may lie on the host. So that charge isn't counted. Whether a charge more positive than 0 is stable isn't known, since that turns on an energy that this method can't give. The hybrid ran only on its structures, so a level beside a charge of +1 isn't settled here either.", "As the Fermi level rises through the gap, the defect's charge seems to go from +1 to −1. (+1/−1) isn't settled: at a charge of 0, the search for a trapped hole found only one that has at most a quarter of its orbital on any one atom, and whose depth this method can't give. Such a carrier can still be a small polaron that one atom shares with its neighbours. By r²SCAN or r²SCAN+rVV10, with the self-interaction taken out, most that we examined had over two thirds of their orbital on seven atoms. Whatever that state's energy, the charges +1 and −1 cross 0.53 eV above the valence-band top and 2.93 eV below the conduction-band bottom, so the acceptor level is at least that deep. The charge of +1 may not be stable at all, since the state at a charge of 0 may lie lower.", "Counting from the valence-band top, the study from r²SCAN's energies, in the same gap, has (+1/−1) unsettled at 0.59 eV. Not all of that study's levels are settled.", "At a charge of −1, it has 6 O at 2.12 Å, where Sc had 6 O at 2.12 Å. At a charge of +1, it has 6 O at 2.05 to 2.35 Å, where Sc had 6 O at 2.12 Å.", "The remaining notes are on the crystal's structure and ground state.", "Without spin–orbit coupling, a wide gap in r²SCAN of an oxide of Bi is typically within about 10% of the measured edge of absorption."], "on_the_method": {"known_error": "Only two deep acceptors' levels were checked, which were 0.06 and 0.13 eV deeper than measured."}}, "run_times": {"this_property": ["Our DFT code, r²SCAN single point (20 atoms, 54 k-points): 15 s on 4 vCPUs (Intel Xeon 6975P-C).", "Our DFT code, HSE06 single point with band energies (20 atoms, 54 k-points, bands at 1 k-point): 1.8 min on 16 vCPUs (AMD EPYC).", "Our DFT code, r²SCAN single point with band energies (20 atoms, 81 k-points, bands at 4 k-points): 17 s on 4 vCPUs (AMD EPYC).", "Our DFT code, r²SCAN DFPT Γ-point phonons, permittivity and Born charges with their ground state (20 atoms, 54 k-points, further k-points of its own for the field's response): 67 s on 16 vCPUs (AMD EPYC).", "pydefect, finite-size charge corrections, 15 runs: 2 to 3 s each on 4 vCPUs, summing to 40 s.", "Its runs, timed or not, include those on the perfect crystal, and the semilocal search for the defect's structures."]}}